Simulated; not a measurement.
{"formula": "MgTi14O25", "space_group": "C2/c", "property": "electric field gradients and quadrupole couplings", "method": {"name": "r²SCAN+U (U = 1.4 eV on Ti)", "program": "dft", "known_error": "In our tests on 74 crystals, none a known magnet or with a U, 83 quadrupole couplings lay typically 10% from the measured ones, but small ones can be far off, and in four salts with nearly degenerate d orbitals Fe's Mössbauer splittings were mostly 1.6 to 3 times too large."}, "notes": ["The gradients are for atoms at rest. Vzz is the tensor's principal value of largest size. A coupling is the size of eQVzz/h, for the isotope's tabulated quadrupole moment Q (Stone, IAEA, INDC(NDS)-0833, 2021). A site's number counts its element's sites in the structure's order.", "The gradients are those of the magnetic state, whose order, uneven filling of the orbitals or slight distortion can give a site a gradient or an asymmetry that the structure's symmetry forbids. Where it makes a site's atoms differ, the largest is given. An NQR line leaves out the hyperfine field of that order, which would split it.", "The remaining notes are on the crystal's structure and ground state.", "r²SCAN+U can choose the wrong magnetic order, or give one to a crystal that really has none.", "A U can give moments to a compound with one d electron that really has none, as it does the metal SrVO₃, and VO₂, whose ions really pair."], "caution": "Some of these results are doubtful; see the notes after them.", "values": {"sites": {"Mg": {"Vzz_1e21_V_per_m2": -0.33, "asymmetry": 0.21, "isotope": "25Mg", "quadrupole_coupling_size_MHz": 1.61, "highest_NQR_line_MHz": 0.478}, "Ti1": {"Vzz_1e21_V_per_m2": 4.99, "asymmetry": 0.65, "Vzz_axis": "along a", "isotope": "49Ti", "quadrupole_coupling_size_MHz": 29.8, "highest_NQR_line_MHz": 6.11}, "Ti2": {"Vzz_1e21_V_per_m2": 3.05, "asymmetry": 0.75, "Vzz_axis": "towards a neighbouring O", "isotope": "49Ti", "quadrupole_coupling_size_MHz": 18.2, "highest_NQR_line_MHz": 3.67}, "Ti3": {"Vzz_1e21_V_per_m2": 5.74, "asymmetry": 0.62, "Vzz_axis": "along b", "isotope": "49Ti", "quadrupole_coupling_size_MHz": 34.3, "highest_NQR_line_MHz": 7.05}, "Ti4": {"Vzz_1e21_V_per_m2": 1.3, "asymmetry": 0.47, "Vzz_axis": "at 79° to its shortest bond (to O)", "isotope": "49Ti", "quadrupole_coupling_size_MHz": 7.78, "highest_NQR_line_MHz": 1.63}, "Ti5": {"Vzz_1e21_V_per_m2": 1.85, "asymmetry": 0.77, "Vzz_axis": "at 47° to its shortest bond (to O)", "isotope": "49Ti", "quadrupole_coupling_size_MHz": 11.1, "highest_NQR_line_MHz": 2.22}, "Ti6": {"Vzz_1e21_V_per_m2": 8.97, "asymmetry": 0.38, "Vzz_axis": "along b", "isotope": "49Ti", "quadrupole_coupling_size_MHz": 53.6, "highest_NQR_line_MHz": 11.3}, "Ti7": {"Vzz_1e21_V_per_m2": 6.57, "asymmetry": 0.21, "Vzz_axis": "at 21° to its shortest bond (to O)", "isotope": "49Ti", "quadrupole_coupling_size_MHz": 39.3, "highest_NQR_line_MHz": 8.38}, "O1": {"Vzz_1e21_V_per_m2": -0.38, "asymmetry": 0.45, "isotope": "17O", "quadrupole_coupling_size_MHz": 0.233, "highest_NQR_line_MHz": 0.067}, "O2": {"Vzz_1e21_V_per_m2": 2.11, "asymmetry": 0.49, "isotope": "17O", "quadrupole_coupling_size_MHz": 1.3, "highest_NQR_line_MHz": 0.375}, "O3": {"Vzz_1e21_V_per_m2": -0.81, "asymmetry": 0.49, "isotope": "17O", "quadrupole_coupling_size_MHz": 0.504, "highest_NQR_line_MHz": 0.145}, "O4": {"Vzz_1e21_V_per_m2": 0.39, "asymmetry": 0.62, "isotope": "17O", "quadrupole_coupling_size_MHz": 0.241, "highest_NQR_line_MHz": 0.068}, "O5": {"Vzz_1e21_V_per_m2": -2.02, "asymmetry": 0.67, "isotope": "17O", "quadrupole_coupling_size_MHz": 1.25, "highest_NQR_line_MHz": 0.349}, "O6": {"Vzz_1e21_V_per_m2": -0.69, "asymmetry": 0.13, "isotope": "17O", "quadrupole_coupling_size_MHz": 0.429, "highest_NQR_line_MHz": 0.128}, "O7": {"Vzz_1e21_V_per_m2": 0.76, "asymmetry": 0.94, "isotope": "17O", "quadrupole_coupling_size_MHz": 0.472, "highest_NQR_line_MHz": 0.126}, "O8": {"Vzz_1e21_V_per_m2": 1.08, "asymmetry": 0.15, "isotope": "17O", "quadrupole_coupling_size_MHz": 0.671, "highest_NQR_line_MHz": 0.2}, "O9": {"Vzz_1e21_V_per_m2": 1.31, "asymmetry": 0.94, "isotope": "17O", "quadrupole_coupling_size_MHz": 0.81, "highest_NQR_line_MHz": 0.216}, "O10": {"Vzz_1e21_V_per_m2": 1.06, "asymmetry": 0.12, "isotope": "17O", "quadrupole_coupling_size_MHz": 0.653, "highest_NQR_line_MHz": 0.195}, "O11": {"Vzz_1e21_V_per_m2": -0.56, "asymmetry": 0.67, "isotope": "17O", "quadrupole_coupling_size_MHz": 0.345, "highest_NQR_line_MHz": 0.096}, "O12": {"Vzz_1e21_V_per_m2": 1.59, "asymmetry": 0.61, "isotope": "17O", "quadrupole_coupling_size_MHz": 0.987, "highest_NQR_line_MHz": 0.278}, "O13": {"Vzz_1e21_V_per_m2": 0.96, "asymmetry": 0.26, "isotope": "17O", "quadrupole_coupling_size_MHz": 0.592, "highest_NQR_line_MHz": 0.175}}}, "structure": {"cell": {"a": 19.001, "b": 9.856, "c": 12.589, "beta": 127.11}, "sites": [["Mg", "4e", 0, 0.1901, 0.25], ["Ti", "8f", 0.0238, 0.3626, 0.0614], ["Ti", "8f", 0.0765, 0.1348, 0.9388], ["Ti", "8f", 0.0972, 0.3061, 0.7444], ["Ti", "8f", 0.1252, 0.1358, 0.5624], ["Ti", "8f", 0.1712, 0.3649, 0.4317], ["Ti", "8f", 0.2, 0.1946, 0.2544], ["Ti", "8f", 0.2252, 0.3638, 0.0644], ["O", "4e", 0, 0.7804, 0.25], ["O", "8f", 0.0283, 0.1767, 0.5708], ["O", "8f", 0.0469, 0.4485, 0.6219], ["O", "8f", 0.0578, 0.0443, 0.39], ["O", "8f", 0.0767, 0.3068, 0.4403], ["O", "8f", 0.1028, 0.2706, 0.2586], ["O", "8f", 0.1255, 0.3032, 0.0701], ["O", "8f", 0.1485, 0.0449, 0.1173], ["O", "8f", 0.1507, 0.4586, 0.8828], ["O", "8f", 0.1702, 0.192, 0.9323], ["O", "8f", 0.1989, 0.2256, 0.7458], ["O", "8f", 0.2277, 0.1858, 0.5682], ["O", "8f", 0.2457, 0.4495, 0.6136]], "relaxed_in": "r²SCAN+U (U = 1.4 eV on Ti)", "starting_structure": "a calculated one from the Materials Project"}, "ground_state": {"method": "r²SCAN+U", "program": "dft", "energy_above_hull_meV_per_atom": 3, "magnetic_order": "antiferromagnetic", "kind_of_order_is_decided_in_this_method": false}, "notes_on_the_results": {"notes": ["Where the asymmetry is near 1, Vzz's sign and axis say little.", "The remaining notes are on the crystal's structure and ground state.", "The magnetic order is undecided, since the lowest states are too close to rank with confidence.", "The electrons with a U may settle in several states, and this is the lowest that a search found in this cell."]}, "run_times": {"this_property": ["r²SCAN+U single point with electric field gradients (80 atoms, 48 k-points, spin-polarised): 10 min on 16 vCPUs (AMD EPYC)."]}}